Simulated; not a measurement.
{"formula": "Na2BaPbSb2", "space_group": "Pmc2_1", "property": "Bader charges", "method": {"name": "r²SCAN+rVV10, with Bader's analysis of the density", "program": "our DFT code", "known_error": "In our tests on over 100 crystals, our DFT code's and VASP's mean charges of an element differed by 0.01 e in the median, and by about 0.3 e at most, in perchlorates, where our DFT code's match a calculation with all the electrons."}, "notes": ["Sites are numbered by element in the order of the structure's list, and are given only where an element's atoms differ by 0.05 e or more.", "A Bader charge is not an oxidation state: in a salt it's usually smaller, and in an alloy it also counts how the atoms share the space.", "Our own script averages the atoms' charges, and gives any maximum of the density on a bond between two like atoms of a non-metal or metalloid to those atoms.", "The values leave out spin–orbit coupling.", "The remaining notes are on the crystal's structure and ground state.", "The ground state's two gaps alone don't show whether spin–orbit coupling has inverted the bands.", "Without spin–orbit coupling, the gap in r²SCAN+rVV10 of a compound of Pb, Bi or Po can be far wider than the real one, as it is in PbTe and Bi₂Te₃.", "With spin–orbit coupling a gap in r²SCAN+rVV10 is usually too narrow, unless the bands are inverted, so it needn't be nearer the real one than the gap without."], "structure": {"cell": {"a": 4.762, "b": 10.309, "c": 8.03}, "sites": [["Na", "2a", 0, 0.1672, 0], ["Na", "2b", 0.5, 0.0691, 0.3135], ["Ba", "2a", 0, 0.4239, 0.3906], ["Pb", "2b", 0.5, 0.2948, 0.7102], ["Sb", "2a", 0, 0.1209, 0.6121], ["Sb", "2b", 0.5, 0.3478, 0.0837]], "relaxed_in": "r²SCAN+rVV10", "starting_structure": "a calculated one from the Alexandria database"}, "values": {"mean_charges_e": {"Na": 0.81, "Ba": 1.28, "Pb": -0.03, "Sb": -1.43}, "charges_of_unlike_sites_e": {"Sb1": -1.33, "Sb2": -1.54}, "mean_basin_volumes_Å3": {"Na": 11.1, "Ba": 30.4, "Pb": 36.2, "Sb": 54.1}}, "ground_state": {"method": "r²SCAN+rVV10", "program": "our DFT code", "energy_above_hull_meV_per_atom": 29, "magnetic_order": "none"}, "run_times": {"this_property": ["Our DFT code, r²SCAN+rVV10 single point with Bader charges (12 atoms, 96 k-points): 79 s on 4 vCPUs (Intel Xeon)."]}}